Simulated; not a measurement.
{"formula": "Li6Te2S", "space_group": "I4/mmm", "property": "Bader charges", "method": {"name": "r²SCAN, with Bader's analysis of the density", "program": "our DFT code", "known_error": "In our tests on over 100 crystals, our DFT code's and VASP's mean charges of an element differed by 0.01 e in the median, and by about 0.3 e at most, in perchlorates, where our DFT code's match a calculation with all the electrons."}, "notes": ["A Bader charge is not an oxidation state: in a salt it's usually smaller, and in an alloy it also counts how the atoms share the space.", "Our own script averages the atoms' charges, and gives any maximum of the density on a bond between two like atoms of a non-metal or metalloid to those atoms.", "The values leave out spin–orbit coupling.", "The remaining notes are on the crystal's structure and ground state.", "The gap in r²SCAN is typically 20 to 30% too narrow, by our tests.", "With spin–orbit coupling a gap in r²SCAN is usually too narrow, so it needn't be nearer the real one than the gap without."], "values": {"mean_charges_e": {"Li": 0.88, "Te": -1.75, "S": -1.79}, "mean_basin_volumes_Å3": {"Li": 3.9, "Te": 57.2, "S": 45.0}}, "structure": {"cell": {"a": 4.395, "c": 18.944}, "sites": [["Li", "4d", 0, 0.5, 0.25], ["Li", "8g", 0, 0.5, 0.0736], ["Te", "4e", 0, 0, 0.3384], ["S", "2a", 0, 0, 0]], "relaxed_in": "r²SCAN", "starting_structure": "a calculated one from the Alexandria database"}, "ground_state": {"method": "r²SCAN", "program": "our DFT code", "energy_above_hull_meV_per_atom": 39, "magnetic_order": "none"}, "run_times": {"this_property": ["Our DFT code, r²SCAN single point with Bader charges (9 atoms, 243 k-points): 9 s on 4 vCPUs (Intel Xeon)."]}}